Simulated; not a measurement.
{"formula": "Sr9Ni7O21", "space_group": "R-3c", "property": "lattice thermal conductivity", "of": {"temperature_K": 300}, "method": {"name": "the phonons' Boltzmann equation with three-phonon, four-phonon and isotope scattering but none by spins, and wave-like tunnelling between branches, on forces from r²SCAN+U", "program": "The DFT code, phono3py 4.13 and FourPhonon 1.3, with our own scripts for the force constants", "known_error": "In our test of r²SCAN near 300 K on 7 crystals with such strongly damped phonons, it was typically a factor of 1.4 from the measured value, and mostly too low. None of those was a metal or a magnet, or held hydrogen."}, "notes": ["The crystal is taken as perfectly ordered, and any mixing of its elements on one kind of site, as in a solid solution, would usually lower the conductivity, and greatly if their masses differ widely.", "The conductivity is a mean over directions, for the perfect lattice as it is at 0 K, whether or not that survives to this temperature.", "The force constants were fitted to the forces in 24 randomly displaced supercells, with Born charges found by perturbation theory with PBEsol+U, on the crystal as relaxed in that, with a U of 6.2 eV on Ni.", "The forces are those of the antiferromagnetic state that was calculated, at 0 K. Heat that the spins carry is left out, and so is their scattering of phonons. That scattering would lower the lattice's part, above all where the spins are disordered. In our test at 300 K, MnF₂, MnO and MnTe, and NiO and Fe₂O₃ with a U, came out at 0.7 to 1.4 times their measured conductivities, but Cr₂O₃ at 3.4 times.", "The strongest bonds set the cubic forces' share, which says little of a loosely held atom.", "The carriers' medians are weighted by the heat that each mode carries, and that of the free path needn't be the product of the other two. These medians follow whichever modes still carry the heat, so more scattering can raise them.", "Branches are counted from the lowest at each wavevector.", "The phonons' mesh has 75 wavevectors, and a listed mode's share of the heat is that of all its equivalent wavevectors together. The modes nearest Γ also stand for the longer waves that the mesh misses, so their shares, and those of the lowest frequencies, depend on the mesh.", "Tunnelling between branches is in the conductivity, and is left out of the shares of the heat and of the medians.", "An element's sites are numbered in the order in which the structure lists them.", "The heat capacity and the diffusivity too are the vibrations' alone.", "Wavevectors q are in the reciprocal axes of the conventional cell.", "The remaining notes are on the crystal's structure and ground state.", "In our tests on oxides of divalent Mn or Ni, the gap in r²SCAN with a U was mostly too narrow, by up to 1.8 eV.", "r²SCAN+U can choose the wrong magnetic order, or give one to a crystal that really has none."], "caution": "Some of these results are doubtful; see the notes after them.", "values": {"conductivity_W_per_m_K": 1.5, "conductivity_by_axis_W_per_m_K": {"a": 1.4, "b": 1.4, "c": 1.6}, "isotopically_pure_conductivity_W_per_m_K": 1.5, "conductivity_in_100_nm_grains_W_per_m_K": 1.3, "conductivity_by_axis_within_one_100_nm_grain_W_per_m_K": {"a": 1.1, "b": 1.1, "c": 1.6}, "frequency_below_which_heat_is_carried_in_100_nm_grains_cm-1": {"50%": 47, "90%": 153}, "percent_of_heat_by_the_lowest_three_branches_in_100_nm_grains": 77, "lattice_thermal_diffusivity_mm2_per_s": 0.57, "isochoric_heat_capacity_MJ_per_m3_K": 2.62, "heat_carriers": {"median_free_path_nm": 18, "median_speed_km_per_s": 3.0, "median_lifetime_ps": 6.6, "percent_of_heat_capacity_that_carries_half_the_heat": 0.26}, "frequency_below_which_heat_is_carried_cm-1": {"50%": 47, "90%": 99}, "percent_of_heat_by_frequency_cm-1": {"0 to 25": 10, "25 to 50": 57, "50 to 75": 20, "75 to 100": 3, "100 to 125": 1, "125 to 150": 1, "150 to 175": 1, "175 to 200": 0, "200 to 225": 0, "225 to 250": 1, "over 250": 5}, "percent_of_heat_by_branch": {"1": 32, "2": 29, "3": 20, "4": 3, "5": 2, "6": 3, "7 to 222": 12}, "modes_that_carry_the_most_heat": [{"branch": 3, "at": "q = (1/5, 0, 0)", "equivalent_wavevectors": 6, "frequency_cm-1": 47, "speed_km_per_s": 5.5, "lifetime_ps": 8.6, "percent_of_heat": 18.5}, {"branch": 2, "at": "q = (1/5, 0, 0)", "equivalent_wavevectors": 6, "frequency_cm-1": 28, "speed_km_per_s": 3.4, "lifetime_ps": 14, "percent_of_heat": 11.1}, {"branch": 1, "at": "q = (1/5, 0, 0)", "equivalent_wavevectors": 6, "frequency_cm-1": 24, "speed_km_per_s": 2.9, "lifetime_ps": 17, "percent_of_heat": 10.3}, {"branch": 1, "at": "q = (0, 1/5, 1)", "equivalent_wavevectors": 6, "frequency_cm-1": 38, "speed_km_per_s": 3.1, "lifetime_ps": 7.4, "percent_of_heat": 5.1}, {"branch": 2, "at": "q = (1/5, 0, 1)", "equivalent_wavevectors": 6, "frequency_cm-1": 43, "speed_km_per_s": 3.3, "lifetime_ps": 4.9, "percent_of_heat": 3.9}, {"branch": 1, "at": "q = (1/5, 0, 1)", "equivalent_wavevectors": 6, "frequency_cm-1": 39, "speed_km_per_s": 3.0, "lifetime_ps": 5.5, "percent_of_heat": 3.5}, {"branch": 2, "at": "q = (0, 1/5, 1)", "equivalent_wavevectors": 6, "frequency_cm-1": 43, "speed_km_per_s": 3.1, "lifetime_ps": 4.2, "percent_of_heat": 3.0}, {"branch": 1, "at": "q = (1/5, 1/5, 1)", "equivalent_wavevectors": 12, "frequency_cm-1": 53, "speed_km_per_s": 2.8, "lifetime_ps": 3.3, "percent_of_heat": 2.8}], "heat_capacity_weighted_anharmonic_linewidth_percent_of_frequency": 7.7, "cubic_forces_at_classical_thermal_displacements_percent_of_harmonic": 15, "four_phonon_percent_of_heat_carrying_phonons_scattering": 8, "tunnelling_percent_of_conductivity": 44}, "structure": {"cell": {"a": 9.486, "c": 35.733}, "sites": [["Sr", "18e", 0.3255, 0, 0.25], ["Sr", "36f", 0.0033, 0.3582, 0.3618], ["Ni", "6b", 0, 0, 0], ["Ni", "12c", 0, 0, 0.0683], ["Ni", "12c", 0, 0, 0.1407], ["Ni", "12c", 0, 0, 0.2152], ["O", "18e", 0.8504, 0, 0.25], ["O", "36f", 0.0251, 0.1655, 0.4015], ["O", "36f", 0.0007, 0.1599, 0.3152], ["O", "36f", 0.0191, 0.162, 0.5326]], "relaxed_in": "r²SCAN+U (U = 2.4 eV on Ni)", "starting_structure": "a calculated one from the Materials Project"}, "ground_state": {"method": "r²SCAN+U", "program": "dft", "energy_above_hull_meV_per_atom": 3, "magnetic_order": "antiferromagnetic", "kind_of_order_is_decided_in_this_method": false}, "notes_on_the_results": {"notes": ["The conductivity would be 6% higher without four-phonon scattering, and unchanged in the relaxation-time approximation.", "Our own correction for the longest sound waves, which phono3py's mesh samples poorly, gives 14% of the conductivity.", "The grains' walls are taken to scatter every phonon. The conductivity in grains includes 0.65 W/(m K) of tunnelling, which was calculated again with the walls' scattering added to the modes' widths. The values by axis within one grain include tunnelling.", "Tunnelling isn't calculated again for the mean values without four-phonon scattering and with one isotope of each element, but is held at 0.65 W/(m K).", "By the fitted force constants, the lowest optical mode at Γ is 56 cm⁻¹, moving the atoms mostly perpendicular to c, with 54% of its kinetic energy on Sr (40% on Sr1 and 13% on Sr2) and 42% on O (34% on O2); and the lowest mode of the waves that double the cell, at q = (0, 0, 3/2), is 42 cm⁻¹, moving the atoms mostly perpendicular to c, with 52% of its kinetic energy on Sr (34% on Sr2 and 18% on Sr1), 26% on Ni and 22% on O. A mode can be low because its atoms are heavy, so these shares needn't show which atom is held most loosely. But a separate calculation by frozen waves gave 39 cm⁻¹ for the lowest optical mode at Γ. So at least one of the two calculations is off there, and the conductivity may be too.", "At 300 K its phonons are strongly damped. Heat then also shifts their frequencies, which is left out, and can change the value by a third or more.", "A separate calculation of its harmonic spectrum, by frozen waves, found no imaginary mode at its own wavevectors.", "The remaining notes are on the crystal's structure and ground state.", "The magnetic order is undecided, since the lowest states are too close to rank with confidence."]}, "run_times": {"this_property": ["Drawing of randomly displaced supercells: 7 s on 4 vCPUs (AMD EPYC).", "r²SCAN+U single point, 24 runs (spin-polarised): from 4.3 min (222 atoms, 6 k-points) to 24 min (370 atoms, 2 k-points) on 16 vCPUs, summing to 4.6 h.", "r²SCAN+U single point, 4 runs (spin-polarised): from 11 s (222 atoms, 4 k-points) to 12 s (296 atoms, 2 k-points) on one H100 GPU, summing to 45 s.", "PBEsol+U single point, 2 runs (74 atoms, spin-polarised): 43 s (16 k-points) and 1.7 min (50 k-points) on 16 vCPUs (Intel Xeon).", "PBEsol+U relaxation (74 atoms, 16 k-points, spin-polarised, 8 steps): 75 s on 16 vCPUs (Intel Xeon).", "PBEsol+U single point with band energies, 2 runs (74 atoms, 50 k-points, spin-polarised): 2.4 min (bands at 34 k-points) and 2.6 min (bands at 33 k-points) on 16 vCPUs (Intel Xeon).", "PBEsol+U DFPT permittivity and Born charges with their ground state (74 atoms, 36 k-points, 48-point k-mesh for the field's response in a reduced basis, spin-polarised): 85 min on 32 vCPUs (Intel Xeon).", "phono3py and FourPhonon, phonon Boltzmann transport with three-phonon scattering and randomly sampled four-phonon processes, after a fit of force constants to given forces (74 atoms, 75 three-phonon q-points): 17 min on 16 vCPUs (AMD EPYC).", "Together these used 125 vCPU-hours and 45 s of an H100."]}}